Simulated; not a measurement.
{"formula": "Cs2Cu2GeBr6", "space_group": "C2/m", "property": "refractive index and optical absorption", "method": {"name": "r²SCAN+rVV10 by independent particles, moved to HSE06's gap, without excitons, local fields, phonons or spin–orbit coupling", "program": "dft", "known_error": "In our tests on 54 crystals with direct gaps over 1.2 eV, it missed the refractive index measured below the gap by 3% on average, while Abbe numbers were about a quarter too high, and absorption near the edge was often only half the measured."}, "notes": ["The onsets share the error of HSE06's gap. In our tests on 80 compounds of Cu or Ag, HSE06 missed the measured gap by 0.35 eV on average, and was usually too narrow.", "Coordinates of k are in the reciprocal axes of the conventional cell.", "The remaining notes are on the crystal's structure and ground state.", "r²SCAN binds monovalent Cu in halides too weakly against divalent Cu and the metal, by 0.3 to 0.5 eV for each Cu atom in our tests against measurement. So it makes the real CuCl, CuBr and CuI unstable, and halides with less Cu too stable.", "r²SCAN+rVV10 puts Cu's and Ag's filled d levels too high, so such a compound's gap is typically 1 to 2 eV too narrow, and can close."], "values": {"refractive_index_at_long_wavelengths": 2.15, "electronic_permittivity": 4.62, "refractive_index_at_589_nm": 2.38, "refractive_index_at_589_nm_by_polarisation": {"along c": 2.36, "along b": 2.37, "perpendicular to the bc plane": 2.42}, "birefringence_at_long_wavelengths": 0.063, "birefringence_at_589_nm": 0.065, "abbe_number": null, "onset_of_direct_absorption_at_1_per_μm_eV": 2.31, "onset_above_band_gap_eV": 0.28, "onset_of_direct_absorption_at_10_per_μm_eV": 2.74, "direct_absorption_at_589_nm_per_μm": 0, "efficiency_of_an_ideal_solar_cell_0.5_μm_thick_by_direct_absorption_percent": 13.6}, "structure": {"cell": {"a": 13.543, "b": 7.789, "c": 7.824, "beta": 122.99}, "sites": [["Cs", "4i", 0.2429, 0, 0.7344], ["Cu", "4i", 0.4394, 0, 0.3052], ["Ge", "2a", 0, 0, 0], ["Br", "4i", 0.2446, 0, 0.2272], ["Br", "8j", 0.0203, 0.2432, 0.2766]], "relaxed_in": "r²SCAN+rVV10", "starting_structure": "a calculated one from the Alexandria database"}, "ground_state": {"method": "r²SCAN+rVV10", "program": "dft", "energy_above_hull_meV_per_atom": 45, "magnetic_order": "none"}, "notes_on_the_results": {"notes": ["Every transition is moved up by 0.92 eV, which makes the least direct gap 2.30 eV, as in HSE06. The band gap in HSE06 is 2.03 eV, and without phonons nothing is absorbed between the two.", "The transition across r²SCAN+rVV10's least direct gap, at the zone-boundary point k = (0, 0, 0.5), is allowed: its Kane energy 2|p|²/m is 1.33 eV, as a mean over polarisations. Another strong transition lies only 0.08 eV higher, and isn't counted.", "Some polarisation reaches 1 per μm at 2.30 eV, and at 2.42 eV all of them do, a spread of 0.13 eV. The first polarisation lies at 45° from c and the last at 12° from a, 89° apart.", "Up to 9 eV, the mean ε₂, smoothed by 0.1 eV, has peaks of 4.0 at 3.2 eV, 4.3 at 4.5 eV and 3.3 at 6.2 eV.", "The mean index rises by 0.2877 from 656 to 486 nm, for an Abbe number of 4.8, which doesn't count, since the crystal absorbs at or near those wavelengths.", "Sunlight (AM1.5G) offers 13.9 mA/cm² above the band gap of 2.03 eV, of which a film 500 nm thick on a mirror, with no reflection at its front, absorbs 8.6 by direct transitions. With only the radiative loss of a perfect absorber with that gap, a film's efficiency would be 13.6%."]}, "run_times": {"this_property": ["HSE06 single point with band energies (11 atoms, 48 k-points, bands at 5 k-points): 72 s on 16 vCPUs (Intel Xeon).", "r²SCAN+rVV10 single point with independent-particle optics (11 atoms, 48 k-points, 117 bands, k·p interpolation between the k-points): 78 s on 4 vCPUs (Intel Xeon).", "r²SCAN+rVV10 single point with independent-particle optics (11 atoms, 48 k-points, 1 k-point for the optics, 19 empty bands): 52 s on 4 vCPUs (Intel Xeon).", "Together these used 28 vCPU-minutes."]}}